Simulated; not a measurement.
{"formula": "Mn3PdPt12", "space_group": "P4/mmm", "property": "magnetic ground state among collinear orders", "method": {"name": "r²SCAN", "program": "dft", "known_error": "On metals of V to Ni other than oxides and halides in our tests, it told rightly whether a magnet has a net moment or is an antiferromagnet in 82 of 96, made strong magnets' net moments 14% too large on average, and gave moments to 13 of 22 that have no magnetic order. Its competing phases and elements may have used any of our builds. Put on one zero, their energies agreed within 0.13 meV per atom in nine of ten, but about one magnetic run in fifty ended in another state."}, "notes": ["The moments are spins alone, and a site's is that within a sphere whose radius is about 0.4 of its atom's shortest bond.", "A label such as Mn1 counts that element's sites, in the structure's order.", "The values with spin–orbit coupling rest on a further run, with no atom moved and the spins started along c. All the others leave it out.", "Plain r²SCAN's moments in the antiferromagnetic metals that we tested were about right where the measured ones are large, but 1 to 2 μB too high where those are about 2 μB or less. Plain r²SCAN also gives moments, small or large, to many metals that have no magnetic order."], "caution": "Some of these results are doubtful; see the notes after them.", "structure": {"cell": {"a": 3.91, "c": 15.707}, "sites": [["Mn", "1a", 0, 0, 0], ["Mn", "2g", 0, 0, 0.2491], ["Pd", "1b", 0, 0, 0.5], ["Pt", "1c", 0.5, 0.5, 0], ["Pt", "1d", 0.5, 0.5, 0.5], ["Pt", "2h", 0.5, 0.5, 0.2488], ["Pt", "4i", 0, 0.5, 0.1245], ["Pt", "4i", 0, 0.5, 0.3723]], "relaxed_in": "r²SCAN", "starting_structure": "a calculated one from the Alexandria database"}, "values": {"magnetic_order": "antiferromagnetic", "kind_of_order_is_decided_in_this_method": true, "net_moment_μB_per_formula_unit": 0.0, "site_moments_μB": {"Mn1": [4.1, -4.1], "Mn2": [4.07, -4.07], "Pt1": [0.2, -0.2], "Pt3": [0.25, -0.25], "Pt4": [0.23, -0.23], "Pt5": [0.16, -0.16]}, "with_spin_orbit": {"sizes_of_spin_moments_μB": {"Mn": 4.06, "Pt": {"from": 0.0, "to": 0.22}}}, "without_it_on_the_same_k_points": {"sizes_of_spin_moments_μB": {"Mn": 4.08, "Pt": {"from": 0.0, "to": 0.23}}}, "list_of_orders": [{"order": "the ground state's order (spins opposed in none of the Mn1–Mn1 pairs at 3.91 Å, none of the Mn1–Mn2 pairs at 3.92 Å and all of the Mn2–Mn2 pairs at 7.90 Å)", "energy_meV_per_magnetic_atom": -21}, {"order": "spins opposed in none of the Mn1–Mn1 pairs at 3.91 Å, half of the Mn1–Mn2 pairs at 3.92 Å and all of the Mn2–Mn2 pairs at 7.90 Å", "energy_meV_per_magnetic_atom": -13.0}, {"order": "parallel spins", "energy_meV_per_magnetic_atom": 0}, {"order": "spins opposed in all of the Mn1–Mn1 pairs at 3.91 Å, none of the Mn1–Mn2 pairs at 3.92 Å and none of the Mn2–Mn2 pairs at 7.90 Å", "energy_meV_per_magnetic_atom": 36}]}, "ground_state": {"method": "r²SCAN", "program": "dft", "energy_above_hull_meV_per_atom": 0}, "notes_on_the_results": {"notes": ["By their coarse meshes of k-points, the list's energies can be several meV off.", "Spins are parallel out to 7.82 Å, and opposed in all of the Mn2–Mn2 pairs at 7.88 Å and in none of the Mn1–Mn1 pairs at 8.74 Å. The spins form (001) layers 3.9 to 7.9 Å apart, three up and three down.", "This is the lowest state found from 13 collinear starts. The list's distances and energies, per Mn, are from rougher runs with fewer k-points, on the structure relaxed from parallel spins. With the two compared states relaxed and with the full k-points, this state lies 13.6 meV per Mn below parallel spins. The list leaves out further states, from +5.3 up."]}}